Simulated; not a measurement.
{"formula": "Sc3SeBr7", "space_group": "P3m1", "property": "Bader charges", "method": {"name": "r²SCAN+rVV10, with Bader's analysis of the density", "program": "our DFT code", "known_error": "In our tests on over 100 crystals, our DFT code's and VASP's mean charges of an element differed by 0.01 e in the median, and by about 0.3 e at most, in perchlorates, where our DFT code's match a calculation with all the electrons."}, "notes": ["A Bader charge is not an oxidation state: in a salt it's usually smaller, and in an alloy it also counts how the atoms share the space.", "Our own script averages the atoms' charges, and gives any maximum of the density on a bond between two like atoms of a non-metal or metalloid to those atoms.", "The remaining notes are on the crystal's structure and ground state.", "The gap of a halide in r²SCAN+rVV10 is typically 25 to 35% too narrow, by our tests."], "structure": {"cell": {"a": 7.652, "c": 6.219}, "sites": [["Sc", "3d", 0.1606, 0.8394, 0], ["Se", "1a", 0, 0, 0.2397], ["Br", "1b", "1/3", "2/3", 0.7443], ["Br", "3d", 0.4964, 0.5036, 0.2319], ["Br", "3d", 0.8361, 0.1639, 0.7498]], "relaxed_in": "r²SCAN+rVV10", "starting_structure": "a calculated one, made by putting other elements into a structure from the Materials Project or the Crystallography Open Database and relaxing it with the learned potential PET-OMat"}, "values": {"mean_charges_e": {"Sc": 1.88, "Se": -1.06, "Br": -0.66}, "mean_basin_volumes_Å3": {"Sc": 10.4, "Se": 34.8, "Br": 35.6}}, "ground_state": {"method": "r²SCAN+rVV10", "program": "our DFT code", "energy_above_hull_meV_per_atom": 19, "magnetic_order": "none"}, "run_times": {"this_property": ["Our DFT code, r²SCAN+rVV10 single point with Bader charges (11 atoms, 150 k-points): 54 s on 4 vCPUs (Intel Xeon)."]}}